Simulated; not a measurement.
{"formula": "FeTa4Te4", "space_group": "Pbam", "property": "relaxed structure and formation energy", "method": {"name": "r²SCAN+rVV10", "program": "dft", "known_error": "On crystals of molecules or chains in our tests, it missed measured formation enthalpies by 0.07 eV per atom and volumes by 3% on average. Its competing phases and elements may have used any of our builds. Put on one zero, their energies agreed within 0.13 meV per atom in nine of ten, but about one magnetic run in fifty ended in another state."}, "notes": ["A learned potential took the relaxation's first steps, and DFT finished it. No distortion of lower symmetry was looked for, except any that an order of spins or orbitals brings, so the crystal may be unstable against one.", "The values with spin–orbit coupling rest on a further run, with no atom moved and the spins started along c. All the others leave it out.", "The hull is built from a list of measured and predicted phases of these elements, in the same method. Most of those were relaxed by a learned potential and then loosely by DFT, which in a few left the potential's cell as it was.", "In our tests the cohesive energies of 22 transition metals missed by 0.4 eV per atom on average, and a compound carries its elements' errors in proportion.", "The states at the Fermi level are averaged over about 0.1 eV.", "A label such as Ta1 counts that element's sites, in the structure's order.", "The formation energy is relative to ferromagnetic bcc Fe, bcc Ta and trigonal Te.", "Our list of phases has no other structure of this formula, so none was compared.", "r²SCAN+rVV10 can give a metal moments that are too large, or that the real one lacks, and can choose the wrong order."], "caution": "Some of these results are doubtful; see the notes after them.", "values": {"formation_energy_eV_per_atom": -0.382, "energy_above_hull_meV_per_atom": 0, "cohesive_energy_eV_per_atom": 5.75, "band_gap_eV": 0.0, "states_at_fermi_level_per_eV_per_atom": 0.25, "unenhanced_sommerfeld_coefficient_mJ_per_K2_per_mol_of_atoms": 0.6, "density_g_per_cm3": 9.11, "volume_Å3_per_atom": 26.14, "magnetic_order": "antiferromagnetic", "kind_of_order_is_decided_in_this_method": true, "net_moment_μB_per_formula_unit": 0.0, "formation_energy_with_spin_orbit_eV_per_atom": -0.384, "band_gap_with_spin_orbit_eV": 0.0, "states_at_fermi_level_with_spin_orbit_per_eV_per_atom": 0.3, "dimensions_of_bonding": 1, "is_polar": false, "nearest_neighbours_Å": {"Fe–Fe": 2.4, "Fe–Ta": 2.58, "Ta–Te": 2.83}, "neighbours": {"Fe": "2 Fe at 2.40 and 2.41 Å and 8 Ta (4 at 2.58, 2 at 2.59 and 2 at 2.60 Å)", "Ta1, Ta2, Ta3 and Ta4": "2 Fe at 2.58 to 2.60 Å, 4 Te at 2.83 to 2.93 Å and 6 Ta at 2.97 to 3.25 Å", "Te1, Te2, Te3 and Te4": "4 Ta at 2.83 to 2.93 Å"}, "lowest_mixture_of_other_formulas": [{"formula": "Ta2Te3", "space_group": "C2/m", "share_of_atoms": 0.648, "formation_energy_eV_per_atom": -0.417, "structure_is_from": "the Materials Project"}, {"formula": "Ta6Fe7", "space_group": "R-3m", "share_of_atoms": 0.206, "formation_energy_eV_per_atom": -0.101, "structure_is_from": "the Materials Project"}, {"formula": "Ta21Te13", "space_group": "P6mm", "share_of_atoms": 0.146, "formation_energy_eV_per_atom": -0.295, "structure_is_from": "the Materials Project"}], "energy_above_that_mixture_meV_per_atom": -48}, "structure": {"cell": {"a": 10.6, "b": 18.457, "c": 4.81}, "sites": [["Fe", "4e", 0, 0, 0.25], ["Ta", "4g", 0.0647, 0.118, 0], ["Ta", "4g", 0.2073, 0.9637, 0], ["Ta", "4h", 0.1005, 0.8908, 0.5], ["Ta", "4h", 0.192, 0.0581, 0.5], ["Te", "4g", 0.1727, 0.8116, 0], ["Te", "4g", 0.1678, 0.6002, 0], ["Te", "4h", 0.1088, 0.2048, 0.5], ["Te", "4h", 0.1435, 0.4358, 0.5]], "relaxed_in": "r²SCAN+rVV10", "before_relaxation": {"source": "a calculated one from the Materials Project", "space_group": "Pbam", "cell": {"a": 10.949, "b": 19.264, "c": 4.86}, "sites": [["Fe", "4e", 0, 0, 0.25], ["Ta", "4g", 0.0642, 0.1132, 0], ["Ta", "4g", 0.2001, 0.9637, 0], ["Ta", "4h", 0.0958, 0.8943, 0.5], ["Ta", "4h", 0.1869, 0.0545, 0.5], ["Te", "4g", 0.1657, 0.8167, 0], ["Te", "4g", 0.1764, 0.5945, 0], ["Te", "4h", 0.1108, 0.1964, 0.5], ["Te", "4h", 0.1538, 0.4368, 0.5]]}}, "notes_on_the_results": {"notes": ["Through its 4 Te, each Ta shares edges with 4 Ta, and corners with 4 Ta (Ta–Te–Ta 69 to 111°). That count leaves out Fe.", "The strongest bonds, judged by their lengths, form chains, and the shortest contact between those is Te–Te at 3.86 Å.", "The relaxed crystal is itself among the listed phases, one from the Materials Project, and the Materials Project or the COD lists a sample in its space group.", "Against the structure on which the magnetic orders were first compared, the lowest one's relaxation strains the crystal by up to 1.2% and shifts atoms by up to 0.05 Å."]}, "run_times": {"relaxation_and_ground_state": ["The learned potential PET-OMat, first guess at the structure, which DFT may not use (36 atoms): 14 s on 4 vCPUs (AMD EPYC).", "r²SCAN+rVV10 single point, 18 runs: from 24 s (36 atoms, 12 k-points, spin-polarised) to 4.2 min (72 atoms, 30 k-points, spin-polarised, light settings) on 16 vCPUs, summing to 29 min.", "r²SCAN+rVV10 relaxation, 8 runs: from 83 s (36 atoms, 42 k-points, 7 steps) to 12 min (72 atoms, 20 k-points, spin-polarised, 6 steps) on 16 vCPUs (AMD EPYC), summing to 36 min.", "r²SCAN+rVV10 relaxation (72 atoms, 60 k-points, spin-polarised, 2 steps): 6.3 min on 32 vCPUs (Intel Xeon).", "r²SCAN+rVV10 single point, 10 runs (72 atoms, spin-polarised, light settings): from 6.1 min (32 k-points) to 10 min (36 k-points) on 16 vCPUs (AMD EPYC), summing to 78 min.", "r²SCAN+rVV10 single point with band energies (36 atoms, 96 k-points, bands at 81 k-points, spin-polarised): 7.8 min on 16 vCPUs (AMD EPYC).", "r²SCAN+rVV10 single point with density of states (36 atoms, 24 k-points, 192-point k-mesh for the density of states, spin-polarised): 2.7 min on 16 vCPUs (AMD EPYC).", "r²SCAN+rVV10+SOC single point with density of states (36 atoms, 24 k-points, 192-point k-mesh for the density of states): 9.8 min on 16 vCPUs (AMD EPYC).", "Together these used 47 vCPU-hours."]}}